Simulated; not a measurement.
{"material": "amorphous Al₀.₉Pr₀.₁O₁.₅ on GaN", "family": "amorphous insulators on GaN and silicon carbide", "design": {"channel": "GaN", "host": "Al", "guest": "Pr", "share": 0.1, "nitrogen": 0}, "what": "one periodic stack of amorphous Al₀.₉Pr₀.₁O₁.₅ and GaN(0001), with two interfaces", "formula": "Al45Ga120Pr5H18N120O84", "method": "Quenched from the melt with the learned potential PET-MAD, and partly relaxed in r²SCAN (our DFT code) with the channel's inner planes held. The barriers use this stack's line-up, HSE06 edges for the channel, and dielectric-dependent PBE0 edges for the vibrating glass. The channel is two mirrored halves, whose backs are capped with hydrogen and face each other across a gap.", "check_against_measurements": {"summary": "Barriers for holes were compared with 18 photoemission values from three groups, mostly of simple oxides on GaN. A change of insulator within one group's values was 0.63 eV off, against 1.03 eV for predicting no change, but among the metal oxides alone it was hardly better than predicting no change. Barriers for electrons failed the same check (1.6 eV off, no better than no change), and oxynitrides, the interface's own dipole and the other properties are unchecked.", "properties": {"barrier for holes": {"bar": "missed, with an error in a change of 0.63 eV, where 0.5 was allowed and predicting no change gives 1.03", "least_change_taken_as_resolved": "0.65 eV"}}, "failed": {"barrier for electrons": "an error in a change of 1.63 eV, against a bar of 0.50 and 1.60 for predicting no change"}}, "known_limit": "Against 12 measured cases on GaN and SiC, ten of this method's conduction edges were within about 0.8 eV, as often high as low. MgO's was about 3 eV too low, and that of an oxide of Al and Ti 1.5 eV too high. So a change in the barrier for electrons between insulators was no better than predicting none. Where our DFT code holds a lanthanide's 4f shell in the core, it uses pslibrary's PAW files with an added f projector. That projector was set by agreement with VASP, so a repeat in VASP isn't wholly independent.", "caveats": ["The learned potential treated Pr as La. DFT has Pr with its 4f shell in the core, so the edges leave out any 4f levels.", "By our own rule, a cell is partly crystallised if its cations' strongest Bragg peak is over half a perfect crystal's. Glassy ones have 0.15 to 0.4 of it, and some lie between.", "The hybrid's gaps of these glasses can miss those of real films by about 2 eV either way. Silica's is 9.9 eV against a measured 8.9 (Afanas'ev and Stesmans, 2000), and MgO's barriers on GaN are 2.3 eV for holes and 0.1 for electrons, against a measured 1.2 and 2.8 (Supardan and colleagues, 2019)."], "against_photoemission": "This very pair wasn't compared. In the check's Al₂O₃ on GaN, the insulator's conduction edge over the channel's valence edge is 0.13 eV above the median of 3 series of measurements (whose values span 0.8 eV), and the barrier for holes is within 0.1 eV of the median of 2 series of measurements (whose values span 0.8 eV). This design may miss by another amount.", "quench_ps": 13.8, "partly_crystallised": false, "strongest_bragg_peak_of_the_cations": 0.151, "barriers_ev": {"electrons": 2.564, "holes": 1.27}, "r2scan_gap_at_one_k_point_ev": 1.872, "largest_force_left_ev_angstrom": 0.071, "structure_from_learned_potential": {"lattice_angstrom": [[9.567, 5.524, 0.0], [-9.567, 5.524, 0.0], [0.0, 0.0, 45.637]], "sites_fractional": [["Ga", 0.0075, 0.5008, 0.6177], ["Ga", 0.1707, 0.8349, 0.6122], ["Ga", 0.0001, 0.9979, 0.6127], ["Ga", 0.1782, 0.3273, 0.6168], ["Ga", 0.3348, 0.6595, 0.6153], ["Ga", 0.3393, 0.1628, 0.6122], ["Ga", 0.511, 0.4984, 0.6146], ["Ga", 0.6616, 0.8247, 0.6162], ["Ga", 0.4977, 0.9896, 0.613], ["Ga", 0.6731, 0.3318, 0.6131], ["Ga", 0.8361, 0.6707, 0.6138], ["Ga", 0.8386, 0.1667, 0.6142], ["N", 0.1691, 0.6642, 0.6018], ["N", 0.3374, 0.9974, 0.5985], ["N", 0.1702, 0.1621, 0.5999], ["N", 0.3396, 0.4941, 0.6021], ["N", 0.4994, 0.8245, 0.5997], ["N", 0.5065, 0.3316, 0.5998], ["N", 0.6693, 0.6663, 0.5996], ["N", 0.8296, 0.9954, 0.6016], ["N", 0.6686, 0.1612, 0.6013], ["N", 0.842, 0.5031, 0.6018], ["N", 0.0031, 0.8337, 0.5992], ["N", 0.0102, 0.3352, 0.6023], ["Ga", 0.1668, 0.6657, 0.5582], ["Ga", 0.3338, 0.9998, 0.5567], ["Ga", 0.1671, 0.1666, 0.5574], ["Ga", 0.3341, 0.4989, 0.5585], ["Ga", 0.5001, 0.8317, 0.5576], ["Ga", 0.5009, 0.3337, 0.5574], ["Ga", 0.6668, 0.667, 0.5576], ["Ga", 0.8318, 0.9986, 0.5581], ["Ga", 0.6666, 0.1656, 0.5578], ["Ga", 0.8355, 0.5013, 0.5583], ["Ga", 0.0001, 0.8334, 0.557], ["Ga", 0.0022, 0.3345, 0.5587], ["N", 0.0, 0.5, 0.5439], ["N", 0.1667, 0.8333, 0.5439], ["N", 0.0, 0.0, 0.5439], ["N", 0.1667, 0.3333, 0.5439], ["N", 0.3333, 0.6667, 0.5439], ["N", 0.3333, 0.1667, 0.5439], ["N", 0.5, 0.5, 0.5439], ["N", 0.6667, 0.8333, 0.5439], ["N", 0.5, 0.0, 0.5439], ["N", 0.6667, 0.3333, 0.5439], ["N", 0.8333, 0.6667, 0.5439], ["N", 0.8333, 0.1667, 0.5439], ["Ga", 0.0, 0.5, 0.501], ["Ga", 0.1667, 0.8333, 0.501], ["Ga", 0.0, 0.0, 0.501], ["Ga", 0.1667, 0.3333, 0.501], ["Ga", 0.3333, 0.6667, 0.501], ["Ga", 0.3333, 0.1667, 0.501], ["Ga", 0.5, 0.5, 0.501], ["Ga", 0.6667, 0.8333, 0.501], ["Ga", 0.5, 0.0, 0.501], ["Ga", 0.6667, 0.3333, 0.501], ["Ga", 0.8333, 0.6667, 0.501], ["Ga", 0.8333, 0.1667, 0.501], ["N", 0.1667, 0.6667, 0.487], ["N", 0.3333, 1.0, 0.487], ["N", 0.1667, 0.1667, 0.487], ["N", 0.3333, 0.5, 0.487], ["N", 0.5, 0.8333, 0.487], ["N", 0.5, 0.3333, 0.487], ["N", 0.6667, 0.6667, 0.487], ["N", 0.8333, 1.0, 0.487], ["N", 0.6667, 0.1667, 0.487], ["N", 0.8333, 0.5, 0.487], ["N", 0.0, 0.8333, 0.487], ["N", 1.0, 0.3333, 0.487], ["Ga", 0.1667, 0.6667, 0.4441], ["Ga", 0.3333, 1.0, 0.4441], ["Ga", 0.1667, 0.1667, 0.4441], ["Ga", 0.3333, 0.5, 0.4441], ["Ga", 0.5, 0.8333, 0.4441], ["Ga", 0.5, 0.3333, 0.4441], ["Ga", 0.6667, 0.6667, 0.4441], ["Ga", 0.8333, 1.0, 0.4441], ["Ga", 0.6667, 0.1667, 0.4441], ["Ga", 0.8333, 0.5, 0.4441], ["Ga", 0.0, 0.8333, 0.4441], ["Ga", 1.0, 0.3333, 0.4441], ["N", 0.0, 0.5, 0.43], ["N", 0.1667, 0.8333, 0.43], ["N", 0.0, 0.0, 0.43], ["N", 0.1667, 0.3333, 0.43], ["N", 0.3333, 0.6667, 0.43], ["N", 0.3333, 0.1667, 0.43], ["N", 0.5, 0.5, 0.43], ["N", 0.6667, 0.8333, 0.43], ["N", 0.5, 0.0, 0.43], ["N", 0.6667, 0.3333, 0.43], ["N", 0.8333, 0.6667, 0.43], ["N", 0.8333, 0.1667, 0.43], ["Ga", 0.0, 0.5, 0.3872], ["Ga", 0.1667, 0.8333, 0.3872], ["Ga", 0.0, 0.0, 0.3872], ["Ga", 0.1667, 0.3333, 0.3872], ["Ga", 0.3333, 0.6667, 0.3872], ["Ga", 0.3333, 0.1667, 0.3872], ["Ga", 0.5, 0.5, 0.3872], ["Ga", 0.6667, 0.8333, 0.3872], ["Ga", 0.5, 0.0, 0.3872], ["Ga", 0.6667, 0.3333, 0.3872], ["Ga", 0.8333, 0.6667, 0.3872], ["Ga", 0.8333, 0.1667, 0.3872], ["N", 0.1667, 0.6667, 0.3731], ["N", 0.3333, 1.0, 0.3731], ["N", 0.1667, 0.1667, 0.3731], ["N", 0.3333, 0.5, 0.3731], ["N", 0.5, 0.8333, 0.3731], ["N", 0.5, 0.3333, 0.3731], ["N", 0.6667, 0.6667, 0.3731], ["N", 0.8333, 1.0, 0.3731], ["N", 0.6667, 0.1667, 0.3731], ["N", 0.8333, 0.5, 0.3731], ["N", 0.0, 0.8333, 0.3731], ["N", 1.0, 0.3333, 0.3731], ["H", 0.3333, 1.0, 0.3508], ["H", 0.1667, 0.1667, 0.3508], ["H", 0.3333, 0.5, 0.3508], ["H", 0.5, 0.8333, 0.3508], ["H", 0.6667, 0.6667, 0.3508], ["H", 0.6667, 0.1667, 0.3508], ["H", 0.8333, 0.5, 0.3508], ["H", 0.0, 0.8333, 0.3508], ["H", 1.0, 0.3333, 0.3508], ["Ga", 0.0033, 0.5079, 0.9991], ["Ga", 0.1734, 0.8444, 0.0022], ["Ga", 0.0006, 0.0092, 0.0001], ["Ga", 0.1642, 0.3378, 0.9987], ["Ga", 0.3272, 0.6656, 0.9993], ["Ga", 0.337, 0.175, 0.0011], ["Ga", 0.5009, 0.5049, 0.9996], ["Ga", 0.6696, 0.8351, 0.9996], ["Ga", 0.5041, 0.007, 0.0005], ["Ga", 0.6677, 0.3416, 0.0033], ["Ga", 0.8401, 0.6771, 0.9989], ["Ga", 0.8355, 0.1736, 0.0026], ["N", 0.1675, 0.674, 0.0147], ["N", 0.3394, 0.0088, 0.0148], ["N", 0.1685, 0.1734, 0.0133], ["N", 0.3322, 0.5019, 0.0137], ["N", 0.4997, 0.8352, 0.0119], ["N", 0.5004, 0.3394, 0.0156], ["N", 0.6706, 0.6694, 0.0139], ["N", 0.8316, 0.0036, 0.0149], ["N", 0.6673, 0.1721, 0.0152], ["N", 0.838, 0.5095, 0.0134], ["N", 0.0046, 0.8437, 0.0142], ["N", 0.0014, 0.3422, 0.0148], ["Ga", 0.1669, 0.6671, 0.0571], ["Ga", 0.3344, 0.0013, 0.0574], ["Ga", 0.1667, 0.1678, 0.0566], ["Ga", 0.3331, 0.4998, 0.0564], ["Ga", 0.5, 0.8331, 0.0561], ["Ga", 0.4997, 0.3343, 0.0576], ["Ga", 0.6673, 0.6665, 0.0566], ["Ga", 0.8329, 0.9998, 0.0572], ["Ga", 0.6666, 0.1669, 0.0577], ["Ga", 0.8352, 0.5023, 0.0568], ["Ga", 0.0002, 0.8345, 0.057], ["Ga", 0.001, 0.3352, 0.0571], ["N", 0.0, 0.5, 0.0709], ["N", 0.1667, 0.8333, 0.0709], ["N", 0.0, 0.0, 0.0709], ["N", 0.1667, 0.3333, 0.0709], ["N", 0.3333, 0.6667, 0.0709], ["N", 0.3333, 0.1667, 0.0709], ["N", 0.5, 0.5, 0.0709], ["N", 0.6667, 0.8333, 0.0709], ["N", 0.5, 0.0, 0.0709], ["N", 0.6667, 0.3333, 0.0709], ["N", 0.8333, 0.6667, 0.0709], ["N", 0.8333, 0.1667, 0.0709], ["Ga", 0.0, 0.5, 0.1138], ["Ga", 0.1667, 0.8333, 0.1138], ["Ga", 0.0, 0.0, 0.1138], ["Ga", 0.1667, 0.3333, 0.1138], ["Ga", 0.3333, 0.6667, 0.1138], ["Ga", 0.3333, 0.1667, 0.1138], ["Ga", 0.5, 0.5, 0.1138], ["Ga", 0.6667, 0.8333, 0.1138], ["Ga", 0.5, 0.0, 0.1138], ["Ga", 0.6667, 0.3333, 0.1138], ["Ga", 0.8333, 0.6667, 0.1138], ["Ga", 0.8333, 0.1667, 0.1138], ["N", 0.1667, 0.6667, 0.1278], ["N", 0.3333, 1.0, 0.1278], ["N", 0.1667, 0.1667, 0.1278], ["N", 0.3333, 0.5, 0.1278], ["N", 0.5, 0.8333, 0.1278], ["N", 0.5, 0.3333, 0.1278], ["N", 0.6667, 0.6667, 0.1278], ["N", 0.8333, 1.0, 0.1278], ["N", 0.6667, 0.1667, 0.1278], ["N", 0.8333, 0.5, 0.1278], ["N", 0.0, 0.8333, 0.1278], ["N", 1.0, 0.3333, 0.1278], ["Ga", 0.1667, 0.6667, 0.1707], ["Ga", 0.3333, 1.0, 0.1707], ["Ga", 0.1667, 0.1667, 0.1707], ["Ga", 0.3333, 0.5, 0.1707], ["Ga", 0.5, 0.8333, 0.1707], ["Ga", 0.5, 0.3333, 0.1707], ["Ga", 0.6667, 0.6667, 0.1707], ["Ga", 0.8333, 1.0, 0.1707], ["Ga", 0.6667, 0.1667, 0.1707], ["Ga", 0.8333, 0.5, 0.1707], ["Ga", 0.0, 0.8333, 0.1707], ["Ga", 1.0, 0.3333, 0.1707], ["N", 0.0, 0.5, 0.1848], ["N", 0.1667, 0.8333, 0.1848], ["N", 0.0, 0.0, 0.1848], ["N", 0.1667, 0.3333, 0.1848], ["N", 0.3333, 0.6667, 0.1848], ["N", 0.3333, 0.1667, 0.1848], ["N", 0.5, 0.5, 0.1848], ["N", 0.6667, 0.8333, 0.1848], ["N", 0.5, 0.0, 0.1848], ["N", 0.6667, 0.3333, 0.1848], ["N", 0.8333, 0.6667, 0.1848], ["N", 0.8333, 0.1667, 0.1848], ["Ga", 0.0, 0.5, 0.2276], ["Ga", 0.1667, 0.8333, 0.2276], ["Ga", 0.0, 0.0, 0.2276], ["Ga", 0.1667, 0.3333, 0.2276], ["Ga", 0.3333, 0.6667, 0.2276], ["Ga", 0.3333, 0.1667, 0.2276], ["Ga", 0.5, 0.5, 0.2276], ["Ga", 0.6667, 0.8333, 0.2276], ["Ga", 0.5, 0.0, 0.2276], ["Ga", 0.6667, 0.3333, 0.2276], ["Ga", 0.8333, 0.6667, 0.2276], ["Ga", 0.8333, 0.1667, 0.2276], ["N", 0.1667, 0.6667, 0.2417], ["N", 0.3333, 1.0, 0.2417], ["N", 0.1667, 0.1667, 0.2417], ["N", 0.3333, 0.5, 0.2417], ["N", 0.5, 0.8333, 0.2417], ["N", 0.5, 0.3333, 0.2417], ["N", 0.6667, 0.6667, 0.2417], ["N", 0.8333, 1.0, 0.2417], ["N", 0.6667, 0.1667, 0.2417], ["N", 0.8333, 0.5, 0.2417], ["N", 0.0, 0.8333, 0.2417], ["N", 1.0, 0.3333, 0.2417], ["H", 0.3333, 1.0, 0.264], ["H", 0.1667, 0.1667, 0.264], ["H", 0.3333, 0.5, 0.264], ["H", 0.5, 0.8333, 0.264], ["H", 0.6667, 0.6667, 0.264], ["H", 0.6667, 0.1667, 0.264], ["H", 0.8333, 0.5, 0.264], ["H", 0.0, 0.8333, 0.264], ["H", 1.0, 0.3333, 0.264], ["Al", 0.9614, 0.1718, 0.9398], ["O", 0.0135, 0.8004, 0.7033], ["O", 0.0285, 0.5479, 0.9585], ["O", 0.5117, 0.0394, 0.9589], ["Al", 0.6095, 0.7502, 0.7246], ["Al", 0.267, 0.0745, 0.8189], ["Al", 0.0445, 0.7109, 0.9449], ["O", 0.5689, 0.502, 0.6532], ["O", 0.351, 0.0446, 0.9074], ["Al", 0.0091, 0.16, 0.6692], ["O", 0.8575, 0.6678, 0.7559], ["O", 0.7881, 0.2466, 0.7972], ["O", 0.1551, 0.4833, 0.7138], ["O", 0.3502, 0.4613, 0.7579], ["O", 0.4375, 0.9029, 0.8472], ["Pr", 0.4801, 0.7214, 0.9269], ["O", 0.2711, 0.6757, 0.8184], ["Al", 0.677, 0.3498, 0.884], ["Al", 0.3118, 0.2265, 0.6815], ["Al", 0.6681, 0.5492, 0.8313], ["O", 0.8034, 0.0268, 0.9192], ["O", 0.1106, 0.7613, 0.7883], ["O", 0.7662, 0.7033, 0.8524], ["O", 0.006, 0.3516, 0.9117], ["O", 0.2694, 0.4969, 0.9119], ["O", 0.9526, 0.9922, 0.8531], ["O", 0.7161, 0.2326, 0.9111], ["O", 0.3183, 0.318, 0.8821], ["O", 0.5443, 0.8556, 0.7105], ["Al", 0.3925, 0.2021, 0.8832], ["O", 0.1041, 0.5749, 0.8606], ["O", 0.2329, 0.4292, 0.8097], ["O", 0.9963, 0.1838, 0.7059], ["O", 0.2879, 0.3117, 0.7121], ["Al", 0.2031, 0.506, 0.8417], ["O", 0.294, 0.7674, 0.696], ["O", 0.3717, 0.158, 0.6516], ["O", 0.3749, 0.8033, 0.7613], ["O", 0.0927, 0.3344, 0.8588], ["O", 0.0161, 0.7359, 0.8465], ["Al", 0.9372, 0.842, 0.8368], ["O", 0.6429, 0.7234, 0.7605], ["O", 0.8361, 0.7853, 0.802], ["O", 0.5496, 0.1823, 0.8676], ["O", 0.5496, 0.5347, 0.8036], ["Al", 0.1416, 0.3216, 0.7246], ["O", 0.7556, 0.4968, 0.8065], ["O", 0.3616, 0.1779, 0.9601], ["O", 0.1103, 0.3251, 0.9597], ["O", 0.0606, 0.1539, 0.9081], ["Al", 0.1849, 0.5902, 0.6831], ["O", 0.4977, 0.4833, 0.9602], ["O", 0.7476, 0.5585, 0.6954], ["O", 0.0573, 0.291, 0.7597], ["Al", 0.1428, 0.4831, 0.9395], ["O", 0.3197, 0.634, 0.6557], ["O", 0.2987, 0.0693, 0.856], ["O", 0.86, 0.8384, 0.9059], ["O", 0.0144, 0.4898, 0.6614], ["O", 0.8143, 0.5449, 0.8926], ["Al", 0.2797, 0.8816, 0.7748], ["O", 0.7577, 0.278, 0.7059], ["Pr", 0.1982, 0.5526, 0.769], ["Al", 0.8493, 0.33, 0.6725], ["O", 0.584, 0.8225, 0.8155], ["Al", 0.8469, 0.8593, 0.9442], ["Al", 0.3309, 0.9889, 0.6701], ["Al", 0.4264, 0.9998, 0.8761], ["O", 0.654, 0.3327, 0.9626], ["Al", 0.9868, 0.8263, 0.7789], ["O", 0.5704, 0.4351, 0.859], ["O", 0.876, 0.1964, 0.6551], ["O", 0.4431, 0.9295, 0.6509], ["Al", 0.8471, 0.6981, 0.7188], ["Al", 0.1689, 0.327, 0.8948], ["O", 0.083, 0.9628, 0.8106], ["Al", 0.7093, 0.8323, 0.7911], ["Al", 0.1353, 0.9499, 0.7243], ["O", 0.0886, 0.7197, 0.9094], ["O", 0.3659, 0.0198, 0.7986], ["O", 0.8957, 0.7282, 0.9585], ["Pr", 0.0395, 0.1699, 0.8092], ["O", 0.7999, 0.0126, 0.7839], ["O", 0.2093, 0.0479, 0.6924], ["O", 0.1962, 0.8666, 0.9609], ["Al", 0.4093, 0.8967, 0.7255], ["Al", 0.4513, 0.4391, 0.729], ["O", 0.5824, 0.0971, 0.7481], ["O", 0.8262, 0.374, 0.8563], ["Al", 0.5086, 0.3437, 0.9466], ["Al", 0.4353, 0.7511, 0.8367], ["Al", 0.9325, 0.315, 0.8748], ["O", 0.8233, 0.1874, 0.9625], ["O", 0.162, 0.8653, 0.6518], ["Al", 0.4595, 0.7993, 0.6733], ["O", 0.0368, 0.957, 0.7525], ["Al", 0.1043, 0.6703, 0.8237], ["Al", 0.0096, 0.8596, 0.6675], ["O", 0.8255, 0.1286, 0.8696], ["O", 0.6803, 0.8075, 0.9598], ["Al", 0.6716, 0.6704, 0.6749], ["O", 0.5195, 0.5897, 0.7054], ["O", 0.5003, 0.2968, 0.6991], ["O", 0.7134, 0.3429, 0.6533], ["O", 0.5312, 0.327, 0.9095], ["Al", 0.8401, 0.4007, 0.8158], ["O", 0.9901, 0.0031, 0.6543], ["O", 0.6067, 0.7802, 0.6557], ["O", 0.7677, 0.7964, 0.7055], ["Al", 0.7544, 0.669, 0.8902], ["Al", 0.345, 0.0198, 0.9448], ["Al", 0.9128, 0.0215, 0.8883], ["O", 0.8435, 0.7298, 0.6521], ["Al", 0.6802, 0.199, 0.9484], ["Al", 0.4575, 0.4901, 0.8761], ["O", 0.1852, 0.2777, 0.6568], ["Al", 0.6976, 0.0724, 0.8975], ["O", 0.5761, 0.4281, 0.7508], ["O", 0.2889, 0.2324, 0.8044], ["Pr", 0.821, 0.1503, 0.7438], ["Al", 0.5739, 0.194, 0.7174], ["Al", 0.372, 0.4102, 0.7938], ["O", 0.9697, 0.0223, 0.9604], ["Pr", 0.5905, 0.0489, 0.806], ["Al", 0.6334, 0.4143, 0.6757], ["O", 0.2676, 0.9313, 0.7395], ["O", 0.2971, 0.6325, 0.9598], ["O", 0.3891, 0.5905, 0.8566], ["O", 0.5254, 0.9364, 0.8996], ["O", 0.454, 0.0399, 0.6992], ["O", 0.0164, 0.5014, 0.8071], ["Al", 0.9983, 0.6307, 0.8789], ["O", 0.5811, 0.6169, 0.9001], ["Al", 0.6868, 0.5627, 0.7739]]}, "structure_after_r2scan": {"lattice_angstrom": [[9.567, 5.524, 0.0], [-9.567, 5.524, 0.0], [0.0, 0.0, 45.637]], "sites_fractional": [["Ga", 0.0037, 0.4979, 0.6184], ["Ga", 0.1666, 0.8321, 0.6123], ["Ga", 0.9967, 0.9961, 0.6133], ["Ga", 0.1733, 0.3244, 0.6173], ["Ga", 0.3311, 0.6572, 0.6159], ["Ga", 0.3355, 0.1601, 0.6125], ["Ga", 0.507, 0.496, 0.6145], ["Ga", 0.6579, 0.8221, 0.6166], ["Ga", 0.4942, 0.9869, 0.6133], ["Ga", 0.6695, 0.3298, 0.6135], ["Ga", 0.8329, 0.669, 0.6143], ["Ga", 0.8347, 0.1645, 0.6145], ["N", 0.1656, 0.6614, 0.602], ["N", 0.3342, 0.995, 0.5985], ["N", 0.1669, 0.1602, 0.6], ["N", 0.3356, 0.4918, 0.6023], ["N", 0.4961, 0.8221, 0.5999], ["N", 0.5032, 0.329, 0.5999], ["N", 0.6663, 0.6644, 0.5997], ["N", 0.8265, 0.9937, 0.6017], ["N", 0.6653, 0.1593, 0.6014], ["N", 0.839, 0.501, 0.6021], ["N", 0.9997, 0.8323, 0.5992], ["N", 0.0066, 0.333, 0.6025], ["Ga", 0.1663, 0.6652, 0.5585], ["Ga", 0.3336, 0.9996, 0.5568], ["Ga", 0.1666, 0.1664, 0.5577], ["Ga", 0.3336, 0.4986, 0.5588], ["Ga", 0.4997, 0.8314, 0.5578], ["Ga", 0.5006, 0.3334, 0.5575], ["Ga", 0.6666, 0.667, 0.5577], ["Ga", 0.8314, 0.9984, 0.5584], ["Ga", 0.6662, 0.1653, 0.558], ["Ga", 0.8353, 0.5012, 0.5586], ["Ga", 0.9997, 0.8334, 0.5572], ["Ga", 0.002, 0.3344, 0.559], ["N", 0.0, 0.5, 0.5439], ["N", 0.1667, 0.8333, 0.5439], ["N", 0.0, 0.0, 0.5439], ["N", 0.1667, 0.3333, 0.5439], ["N", 0.3333, 0.6667, 0.5439], ["N", 0.3333, 0.1667, 0.5439], ["N", 0.5, 0.5, 0.5439], ["N", 0.6667, 0.8333, 0.5439], ["N", 0.5, 0.0, 0.5439], ["N", 0.6667, 0.3333, 0.5439], ["N", 0.8333, 0.6667, 0.5439], ["N", 0.8333, 0.1667, 0.5439], ["Ga", 0.0, 0.5, 0.501], ["Ga", 0.1667, 0.8333, 0.501], ["Ga", 0.0, 0.0, 0.501], ["Ga", 0.1667, 0.3333, 0.501], ["Ga", 0.3333, 0.6667, 0.501], ["Ga", 0.3333, 0.1667, 0.501], ["Ga", 0.5, 0.5, 0.501], ["Ga", 0.6667, 0.8333, 0.501], ["Ga", 0.5, 0.0, 0.501], ["Ga", 0.6667, 0.3333, 0.501], ["Ga", 0.8333, 0.6667, 0.501], ["Ga", 0.8333, 0.1667, 0.501], ["N", 0.1667, 0.6667, 0.487], ["N", 0.3333, 1.0, 0.487], ["N", 0.1667, 0.1667, 0.487], ["N", 0.3333, 0.5, 0.487], ["N", 0.5, 0.8333, 0.487], ["N", 0.5, 0.3333, 0.487], ["N", 0.6667, 0.6667, 0.487], ["N", 0.8333, 1.0, 0.487], ["N", 0.6667, 0.1667, 0.487], ["N", 0.8333, 0.5, 0.487], ["N", 0.0, 0.8333, 0.487], ["N", 1.0, 0.3333, 0.487], ["Ga", 0.1667, 0.6667, 0.4441], ["Ga", 0.3333, 1.0, 0.4441], ["Ga", 0.1667, 0.1667, 0.4441], ["Ga", 0.3333, 0.5, 0.4441], ["Ga", 0.5, 0.8333, 0.4441], ["Ga", 0.5, 0.3333, 0.4441], ["Ga", 0.6667, 0.6667, 0.4441], ["Ga", 0.8333, 1.0, 0.4441], ["Ga", 0.6667, 0.1667, 0.4441], ["Ga", 0.8333, 0.5, 0.4441], ["Ga", 0.0, 0.8333, 0.4441], ["Ga", 1.0, 0.3333, 0.4441], ["N", 0.0, 0.5, 0.43], ["N", 0.1667, 0.8333, 0.43], ["N", 0.0, 0.0, 0.43], ["N", 0.1667, 0.3333, 0.43], ["N", 0.3333, 0.6667, 0.43], ["N", 0.3333, 0.1667, 0.43], ["N", 0.5, 0.5, 0.43], ["N", 0.6667, 0.8333, 0.43], ["N", 0.5, 0.0, 0.43], ["N", 0.6667, 0.3333, 0.43], ["N", 0.8333, 0.6667, 0.43], ["N", 0.8333, 0.1667, 0.43], ["Ga", 0.0, 0.5, 0.3872], ["Ga", 0.1667, 0.8333, 0.3872], ["Ga", 0.0, 0.0, 0.3872], ["Ga", 0.1667, 0.3333, 0.3872], ["Ga", 0.3333, 0.6667, 0.3872], ["Ga", 0.3333, 0.1667, 0.3872], ["Ga", 0.5, 0.5, 0.3872], ["Ga", 0.6667, 0.8333, 0.3872], ["Ga", 0.5, 0.0, 0.3872], ["Ga", 0.6667, 0.3333, 0.3872], ["Ga", 0.8333, 0.6667, 0.3872], ["Ga", 0.8333, 0.1667, 0.3872], ["N", 0.1667, 0.6667, 0.3731], ["N", 0.3333, 1.0, 0.3731], ["N", 0.1667, 0.1667, 0.3731], ["N", 0.3333, 0.5, 0.3731], ["N", 0.5, 0.8333, 0.3731], ["N", 0.5, 0.3333, 0.3731], ["N", 0.6667, 0.6667, 0.3731], ["N", 0.8333, 1.0, 0.3731], ["N", 0.6667, 0.1667, 0.3731], ["N", 0.8333, 0.5, 0.3731], ["N", 0.0, 0.8333, 0.3731], ["N", 1.0, 0.3333, 0.3731], ["H", 0.3333, 1.0, 0.3508], ["H", 0.1667, 0.1667, 0.3508], ["H", 0.3333, 0.5, 0.3508], ["H", 0.5, 0.8333, 0.3508], ["H", 0.6667, 0.6667, 0.3508], ["H", 0.6667, 0.1667, 0.3508], ["H", 0.8333, 0.5, 0.3508], ["H", 0.0, 0.8333, 0.3508], ["H", 1.0, 0.3333, 0.3508], ["Ga", 0.0012, 0.5065, 0.9989], ["Ga", 0.1708, 0.842, 0.0019], ["Ga", 0.9984, 0.0071, 0.0], ["Ga", 0.1625, 0.3362, 0.999], ["Ga", 0.3253, 0.664, 0.9992], ["Ga", 0.3347, 0.1728, 0.0007], ["Ga", 0.4989, 0.5028, 0.999], ["Ga", 0.6673, 0.8336, 0.9992], ["Ga", 0.5018, 0.0059, 0.0003], ["Ga", 0.6659, 0.3405, 0.0027], ["Ga", 0.838, 0.6765, 0.9983], ["Ga", 0.8334, 0.1721, 0.002], ["N", 0.1655, 0.6723, 0.0146], ["N", 0.3369, 0.0069, 0.0147], ["N", 0.1669, 0.1715, 0.0133], ["N", 0.3312, 0.5007, 0.0137], ["N", 0.4979, 0.8343, 0.0119], ["N", 0.4985, 0.3375, 0.0152], ["N", 0.6686, 0.6679, 0.0136], ["N", 0.8295, 0.0025, 0.0147], ["N", 0.6658, 0.1714, 0.015], ["N", 0.8358, 0.5085, 0.0131], ["N", 0.0027, 0.842, 0.0142], ["N", 0.9992, 0.3408, 0.0147], ["Ga", 0.1666, 0.6669, 0.0569], ["Ga", 0.334, 0.0011, 0.0572], ["Ga", 0.1666, 0.1675, 0.0565], ["Ga", 0.3331, 0.4996, 0.0563], ["Ga", 0.4997, 0.833, 0.056], ["Ga", 0.4994, 0.3341, 0.0573], ["Ga", 0.6671, 0.6663, 0.0563], ["Ga", 0.8325, 0.9998, 0.057], ["Ga", 0.6665, 0.167, 0.0574], ["Ga", 0.8348, 0.5022, 0.0564], ["Ga", 0.9999, 0.8343, 0.0568], ["Ga", 0.0004, 0.335, 0.057], ["N", 0.0, 0.5, 0.0709], ["N", 0.1667, 0.8333, 0.0709], ["N", 0.0, 0.0, 0.0709], ["N", 0.1667, 0.3333, 0.0709], ["N", 0.3333, 0.6667, 0.0709], ["N", 0.3333, 0.1667, 0.0709], ["N", 0.5, 0.5, 0.0709], ["N", 0.6667, 0.8333, 0.0709], ["N", 0.5, 0.0, 0.0709], ["N", 0.6667, 0.3333, 0.0709], ["N", 0.8333, 0.6667, 0.0709], ["N", 0.8333, 0.1667, 0.0709], ["Ga", 0.0, 0.5, 0.1138], ["Ga", 0.1667, 0.8333, 0.1138], ["Ga", 0.0, 0.0, 0.1138], ["Ga", 0.1667, 0.3333, 0.1138], ["Ga", 0.3333, 0.6667, 0.1138], ["Ga", 0.3333, 0.1667, 0.1138], ["Ga", 0.5, 0.5, 0.1138], ["Ga", 0.6667, 0.8333, 0.1138], ["Ga", 0.5, 0.0, 0.1138], ["Ga", 0.6667, 0.3333, 0.1138], ["Ga", 0.8333, 0.6667, 0.1138], ["Ga", 0.8333, 0.1667, 0.1138], ["N", 0.1667, 0.6667, 0.1278], ["N", 0.3333, 1.0, 0.1278], ["N", 0.1667, 0.1667, 0.1278], ["N", 0.3333, 0.5, 0.1278], ["N", 0.5, 0.8333, 0.1278], ["N", 0.5, 0.3333, 0.1278], ["N", 0.6667, 0.6667, 0.1278], ["N", 0.8333, 1.0, 0.1278], ["N", 0.6667, 0.1667, 0.1278], ["N", 0.8333, 0.5, 0.1278], ["N", 0.0, 0.8333, 0.1278], ["N", 1.0, 0.3333, 0.1278], ["Ga", 0.1667, 0.6667, 0.1707], ["Ga", 0.3333, 1.0, 0.1707], ["Ga", 0.1667, 0.1667, 0.1707], ["Ga", 0.3333, 0.5, 0.1707], ["Ga", 0.5, 0.8333, 0.1707], ["Ga", 0.5, 0.3333, 0.1707], ["Ga", 0.6667, 0.6667, 0.1707], ["Ga", 0.8333, 1.0, 0.1707], ["Ga", 0.6667, 0.1667, 0.1707], ["Ga", 0.8333, 0.5, 0.1707], ["Ga", 0.0, 0.8333, 0.1707], ["Ga", 1.0, 0.3333, 0.1707], ["N", 0.0, 0.5, 0.1848], ["N", 0.1667, 0.8333, 0.1848], ["N", 0.0, 0.0, 0.1848], ["N", 0.1667, 0.3333, 0.1848], ["N", 0.3333, 0.6667, 0.1848], ["N", 0.3333, 0.1667, 0.1848], ["N", 0.5, 0.5, 0.1848], ["N", 0.6667, 0.8333, 0.1848], ["N", 0.5, 0.0, 0.1848], ["N", 0.6667, 0.3333, 0.1848], ["N", 0.8333, 0.6667, 0.1848], ["N", 0.8333, 0.1667, 0.1848], ["Ga", 0.0, 0.5, 0.2276], ["Ga", 0.1667, 0.8333, 0.2276], ["Ga", 0.0, 0.0, 0.2276], ["Ga", 0.1667, 0.3333, 0.2276], ["Ga", 0.3333, 0.6667, 0.2276], ["Ga", 0.3333, 0.1667, 0.2276], ["Ga", 0.5, 0.5, 0.2276], ["Ga", 0.6667, 0.8333, 0.2276], ["Ga", 0.5, 0.0, 0.2276], ["Ga", 0.6667, 0.3333, 0.2276], ["Ga", 0.8333, 0.6667, 0.2276], ["Ga", 0.8333, 0.1667, 0.2276], ["N", 0.1667, 0.6667, 0.2417], ["N", 0.3333, 1.0, 0.2417], ["N", 0.1667, 0.1667, 0.2417], ["N", 0.3333, 0.5, 0.2417], ["N", 0.5, 0.8333, 0.2417], ["N", 0.5, 0.3333, 0.2417], ["N", 0.6667, 0.6667, 0.2417], ["N", 0.8333, 1.0, 0.2417], ["N", 0.6667, 0.1667, 0.2417], ["N", 0.8333, 0.5, 0.2417], ["N", 0.0, 0.8333, 0.2417], ["N", 1.0, 0.3333, 0.2417], ["H", 0.3333, 1.0, 0.264], ["H", 0.1667, 0.1667, 0.264], ["H", 0.3333, 0.5, 0.264], ["H", 0.5, 0.8333, 0.264], ["H", 0.6667, 0.6667, 0.264], ["H", 0.6667, 0.1667, 0.264], ["H", 0.8333, 0.5, 0.264], ["H", 0.0, 0.8333, 0.264], ["H", 1.0, 0.3333, 0.264], ["Al", 0.9621, 0.1708, 0.9393], ["O", 0.0045, 0.79, 0.7031], ["O", 0.0241, 0.5445, 0.9583], ["O", 0.5067, 0.0381, 0.959], ["Al", 0.5991, 0.7423, 0.7245], ["Al", 0.2507, 0.0653, 0.8182], ["Al", 0.0379, 0.7075, 0.9444], ["O", 0.563, 0.498, 0.6529], ["O", 0.3418, 0.0263, 0.9067], ["Al", 0.9989, 0.1566, 0.6702], ["O", 0.8428, 0.6552, 0.7555], ["O", 0.7669, 0.2367, 0.7941], ["O", 0.1467, 0.4816, 0.7151], ["O", 0.3377, 0.4533, 0.7575], ["O", 0.4308, 0.8918, 0.8493], ["Pr", 0.4737, 0.7052, 0.9268], ["O", 0.2467, 0.6631, 0.8227], ["Al", 0.6627, 0.3339, 0.8822], ["Al", 0.2989, 0.2176, 0.6817], ["Al", 0.6577, 0.5386, 0.8306], ["O", 0.8076, 0.0169, 0.92], ["O", 0.094, 0.7472, 0.786], ["O", 0.7584, 0.6912, 0.8521], ["O", 0.9997, 0.3348, 0.9127], ["O", 0.2612, 0.4905, 0.912], ["O", 0.9406, 0.9805, 0.8519], ["O", 0.7075, 0.2212, 0.9104], ["O", 0.3156, 0.313, 0.8838], ["O", 0.5349, 0.8487, 0.7107], ["Al", 0.3768, 0.1853, 0.8823], ["O", 0.0627, 0.5206, 0.8656], ["O", 0.2245, 0.4245, 0.8098], ["O", 0.9831, 0.1835, 0.7067], ["O", 0.2739, 0.3028, 0.7121], ["Al", 0.1895, 0.4921, 0.8429], ["O", 0.2865, 0.7664, 0.6962], ["O", 0.3606, 0.1509, 0.6518], ["O", 0.361, 0.7952, 0.762], ["O", 0.0896, 0.3165, 0.8584], ["O", 0.0073, 0.7203, 0.8462], ["Al", 0.9261, 0.8299, 0.8363], ["O", 0.6294, 0.7121, 0.7602], ["O", 0.8202, 0.7731, 0.8017], ["O", 0.5292, 0.1642, 0.8668], ["O", 0.5362, 0.5207, 0.8033], ["Al", 0.1311, 0.3175, 0.7256], ["O", 0.7452, 0.4883, 0.8055], ["O", 0.3559, 0.1728, 0.9596], ["O", 0.1076, 0.3212, 0.9603], ["O", 0.0621, 0.1443, 0.9084], ["Al", 0.177, 0.588, 0.6841], ["O", 0.4922, 0.4783, 0.9595], ["O", 0.7382, 0.5527, 0.6951], ["O", 0.0469, 0.2885, 0.7607], ["Al", 0.1373, 0.4767, 0.9397], ["O", 0.3103, 0.6294, 0.6563], ["O", 0.2664, 0.0747, 0.8551], ["O", 0.856, 0.8291, 0.9051], ["O", 0.0065, 0.4849, 0.6621], ["O", 0.805, 0.5318, 0.8919], ["Al", 0.2647, 0.8732, 0.7744], ["O", 0.745, 0.2723, 0.7068], ["Pr", 0.1886, 0.5445, 0.7699], ["Al", 0.84, 0.3248, 0.6736], ["O", 0.5627, 0.8072, 0.8142], ["Al", 0.8405, 0.8627, 0.9428], ["Al", 0.3217, 0.9806, 0.6702], ["Al", 0.4367, 0.9878, 0.8796], ["O", 0.649, 0.3296, 0.962], ["Al", 0.9687, 0.8151, 0.7779], ["O", 0.5625, 0.4227, 0.8582], ["O", 0.867, 0.1929, 0.6554], ["O", 0.4356, 0.924, 0.6508], ["Al", 0.8376, 0.6915, 0.7186], ["Al", 0.1642, 0.3176, 0.8952], ["O", 0.0677, 0.9476, 0.8092], ["Al", 0.694, 0.821, 0.7909], ["Al", 0.1242, 0.9411, 0.7243], ["O", 0.0808, 0.7142, 0.9088], ["O", 0.3485, 0.0036, 0.7999], ["O", 0.8913, 0.727, 0.9582], ["Pr", 0.0306, 0.1602, 0.8108], ["O", 0.7832, 0.0017, 0.7842], ["O", 0.1927, 0.0378, 0.692], ["O", 0.1919, 0.8613, 0.9606], ["Al", 0.408, 0.8999, 0.7268], ["Al", 0.4387, 0.4304, 0.7287], ["O", 0.56, 0.0785, 0.7475], ["O", 0.8008, 0.3486, 0.8545], ["Al", 0.5026, 0.3382, 0.9454], ["Al", 0.4206, 0.7384, 0.8375], ["Al", 0.9355, 0.3224, 0.874], ["O", 0.818, 0.1832, 0.9619], ["O", 0.1543, 0.8606, 0.6517], ["Al", 0.4503, 0.7946, 0.674], ["O", 0.0177, 0.9427, 0.7511], ["Al", 0.0833, 0.6599, 0.8203], ["Al", 0.0053, 0.8591, 0.6682], ["O", 0.8313, 0.1278, 0.8708], ["O", 0.6733, 0.8031, 0.9595], ["Al", 0.6643, 0.6652, 0.6747], ["O", 0.509, 0.582, 0.7052], ["O", 0.4876, 0.2909, 0.6989], ["O", 0.7055, 0.338, 0.6537], ["O", 0.5216, 0.3095, 0.909], ["Al", 0.8215, 0.3851, 0.815], ["O", 0.9819, 0.0007, 0.6547], ["O", 0.5977, 0.7742, 0.6558], ["O", 0.7575, 0.7888, 0.7054], ["Al", 0.7487, 0.6589, 0.89], ["Al", 0.3391, 0.0139, 0.9445], ["Al", 0.9159, 0.0171, 0.8876], ["O", 0.8384, 0.7293, 0.6522], ["Al", 0.6748, 0.1956, 0.9478], ["Al", 0.4517, 0.4798, 0.8754], ["O", 0.175, 0.2726, 0.6571], ["Al", 0.7058, 0.0669, 0.8986], ["O", 0.561, 0.4141, 0.7503], ["O", 0.2699, 0.219, 0.8015], ["Pr", 0.8118, 0.154, 0.7464], ["Al", 0.5607, 0.1879, 0.7178], ["Al", 0.3582, 0.3994, 0.7933], ["O", 0.9662, 0.0196, 0.9608], ["Pr", 0.5716, 0.0314, 0.8055], ["Al", 0.6228, 0.4078, 0.6759], ["O", 0.2609, 0.9321, 0.7397], ["O", 0.2926, 0.6267, 0.96], ["O", 0.3784, 0.5791, 0.8569], ["O", 0.5341, 0.9282, 0.9015], ["O", 0.4448, 0.0363, 0.6989], ["O", 0.0001, 0.4869, 0.8073], ["Al", 0.9873, 0.6181, 0.8794], ["O", 0.5749, 0.6046, 0.8996], ["Al", 0.6723, 0.5493, 0.7734]]}, "definitions": "The barrier for holes is the channel's valence edge less the insulator's, and that for electrons is the insulator's conduction edge less the channel's. By our own rule, the glass's valence edge passes over one filled level for every 20 anions, which in oxides usually puts it 0.2 to 0.7 eV under the highest, and with nitrogen can put it further. Its conduction edge passes over up to as many empty levels that are spread over fewer than ten atoms.", "run_times": ["r²SCAN and HSE06 on the channel's crystal in our DFT code (4 atoms): 11 s on 16 vCPUs (Intel Xeon).", "melt, quench and vibrations of the glass with PET-MAD, 6 runs (120 atoms): 2,309 to 3,077 s each on 4 vCPUs (AMD EPYC).", "r²SCAN relaxation of the glass in our DFT code, 6 runs (120 atoms): 86 to 641 s each on 16 vCPUs (AMD EPYC, Intel Xeon).", "levels of the glass in our DFT code, once with HSE06 and twice with dielectric-dependent PBE0, 6 runs (120 atoms): 146 to 392 s each on 16 vCPUs (AMD EPYC, Intel Xeon).", "melt and quench of the insulator on the channel with PET-MAD, 10 runs (302 atoms): 837 to 2,326 s each on 16 vCPUs (AMD EPYC, Intel Xeon).", "r²SCAN relaxation of the stack in our DFT code, 10 runs (392 atoms): 402 to 1,560 s each on 16 vCPUs (AMD EPYC, Intel Xeon)."]}